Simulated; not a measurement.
{"formula": "NpNCl", "space_group": "R-3m", "property": "Mössbauer parameters", "of": {"nucleus": "237Np"}, "method": {"name": "r²SCAN+rVV10", "program": "dft", "known_error": "In our tests its isomer shifts missed 6 measured ones by 6 mm/s on average, of a range of 92."}, "notes": ["The parameters are for atoms at rest. They are calculated with harder PAW data than usual. Velocities are for the γ ray of 59.54 keV. The coupling is eQVzz, for the ground level's tabulated quadrupole moment Q of +3886 mb (Stone, IAEA, INDC(NDS)-0833, 2021).", "The isomer shift is against NpAl₂, from the density at the nucleus by a straight line that is fitted to the measured shifts of 6 sites. So few sites, of which only one is in a metal, make the known error itself unsure. The one of Np(VI) was missed by 16 mm/s when it was left out of the fit. We haven't compared this nucleus's calculated couplings with measured ones.", "Spin–orbit coupling is left out, which can move the gradients at and beside Np. In our tests it moved some heavy elements' by next to nothing, and Bi's in Bi₂Se₃ by over half.", "The gradients are those of the magnetic state, whose order, uneven filling of the orbitals or slight distortion can give a site a gradient or an asymmetry that the structure's symmetry forbids.", "The remaining notes are on the crystal's structure and ground state.", "A partly filled 5f shell has several states in r²SCAN, and a calculation can end in one that is up to 0.1 eV per atom above the lowest, with another gap and another ranking of the magnetic orders.", "The ground state's moments on neptunium are the spins alone, without the orbital moments that spin–orbit coupling brings. The real moments on neptunium, and their order, may be quite different, or they may vanish.", "r²SCAN puts the filled 5f levels of neptunium too high and the empty ones too low, so the real gap may be much wider than r²SCAN's, as it was by 1.5 to 2 eV in our tests of three dioxides.", "r²SCAN+rVV10 can choose the wrong magnetic order, or give one to a crystal that really has none."], "caution": "The crystal's structure or ground state is in some doubt; see the notes after the results.", "structure": {"cell": {"a": 3.811, "c": 28.299}, "sites": [["Np", "6c", 0, 0, 0.2169], ["N", "6c", 0, 0, 0.1365], ["Cl", "6c", 0, 0, 0.385]], "relaxed_in": "r²SCAN+rVV10", "starting_structure": "a calculated one from the Open Quantum Materials Database"}, "values": {"sites": {"Np": {"isomer_shift_mm_per_s": -8, "quadrupole_coupling_mm_per_s": null}}}, "ground_state": {"method": "r²SCAN+rVV10", "program": "dft", "energy_above_hull_meV_per_atom": null, "magnetic_order": "ferromagnetic", "kind_of_order_is_decided_in_this_method": false}, "notes_on_the_results": {"notes": ["At Np the calculation gives a quadrupole coupling eQVzz of +27.04 mm/s, from Vzz = +13.8 along c (towards a neighbouring N) and η = 0, with Vzz in 10²¹ V/m².", "No quadrupole coupling is given as a value, since the f shell may be partly filled, and this calculation can't be relied on for which of its orbitals are filled.", "No hyperfine field is given, since at Np it usually comes mostly from the 5f electrons' orbital moment, which needs spin–orbit coupling.", "The remaining notes are on the crystal's structure and ground state.", "The magnetic order is undecided, since the lowest states are too close to rank with confidence.", "The f electrons can settle in several states here, and a plain start needn't reach the lowest. So after a first relaxation and search of the magnetic orders, the DFT code searched for it, on coarse settings and with no symmetry imposed. The r²SCAN+rVV10 structure and order were then found again, starting from that search's orbitals, which may have less symmetry than the structure that is given. A lower state may still exist, as in a larger cell. The crystal isn't compared with competing phases, since their orbitals weren't searched in that way. Even so, it lies at least about 40 meV per atom above another structure of this formula, one built by analogy with a form of UNCl. The ground state wasn't run with spin–orbit coupling, since such a run can't be started from chosen orbitals here."]}, "run_times": {"this_property": ["r²SCAN+rVV10 single point with electric field gradients (6 atoms, 392 k-points, spin-polarised, 800 eV cutoff): 24 min on 4 vCPUs (Intel Xeon)."]}}